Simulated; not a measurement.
{"formula": "SrBiMn2O6", "space_group": "Cm", "property": "electric field gradients and quadrupole couplings", "method": {"name": "r²SCAN+U (U = 1.7 eV on Mn)", "program": "dft", "known_error": "In our tests on 74 crystals, none a known magnet or with a U, 83 quadrupole couplings lay typically 10% from the measured ones, but small ones can be far off, and in four salts with nearly degenerate d orbitals Fe's Mössbauer splittings were mostly 1.6 to 3 times too large."}, "notes": ["The gradients are for atoms at rest. Vzz is the tensor's principal value of largest size. A coupling is the size of eQVzz/h, for the isotope's tabulated quadrupole moment Q (Stone, IAEA, INDC(NDS)-0833, 2021, and for Bi arXiv:2503.19488). A site's number counts its element's sites in the structure's order. The gradients are calculated with harder PAW data than usual, which can change the gradients at elements other than Bi by about a tenth.", "Spin–orbit coupling is left out, which can move the gradients at and beside Bi. In our tests it moved some heavy elements' by next to nothing, and Bi's in Bi₂Se₃ by over half.", "The gradients are those of the magnetic state, whose order, uneven filling of the orbitals or slight distortion can give a site a gradient or an asymmetry that the structure's symmetry forbids. Where it makes a site's atoms differ, the largest is given. An NQR line leaves out the hyperfine field of that order, which would split it.", "The remaining notes are on the crystal's structure and ground state.", "r²SCAN+U can choose the wrong magnetic order, or give one to a crystal that really has none."], "caution": "Some of these results are doubtful; see the notes after them.", "structure": {"cell": {"a": 7.772, "b": 7.717, "c": 5.488, "beta": 134.58}, "sites": [["Sr", "2a", 0, 0, 0], ["Bi", "2a", 0.4357, 0, 0.9473], ["Mn", "4b", 0.0086, 0.2541, 0.5051], ["O", "2a", 0.0192, 0, 0.5377], ["O", "2a", 0.542, 0, 0.5016], ["O", "4b", 0.2732, 0.2174, 0.5254], ["O", "4b", 0.2748, 0.2388, 0.0106]], "relaxed_in": "r²SCAN+U (U = 1.7 eV on Mn)", "starting_structure": "a calculated one from the Alexandria database"}, "values": {"sites": {"Sr": {"Vzz_1e21_V_per_m2": -2.13, "asymmetry": 0.08, "isotope": "87Sr", "quadrupole_coupling_size_MHz": 15.7, "highest_NQR_line_MHz": 2.62}, "Bi": {"Vzz_1e21_V_per_m2": -22.3, "asymmetry": 0.32, "Vzz_axis": "towards a neighbouring O", "isotope": "209Bi", "quadrupole_coupling_size_MHz": 228, "highest_NQR_line_MHz": 37.6}, "Mn": {"Vzz_1e21_V_per_m2": null}, "O1": {"Vzz_1e21_V_per_m2": -8.03, "asymmetry": 0.93, "isotope": "17O", "quadrupole_coupling_size_MHz": 4.97, "highest_NQR_line_MHz": 1.33}, "O2": {"Vzz_1e21_V_per_m2": 9.47, "asymmetry": 0.41, "isotope": "17O", "quadrupole_coupling_size_MHz": 5.86, "highest_NQR_line_MHz": 1.71}, "O3": {"Vzz_1e21_V_per_m2": 8.73, "asymmetry": 0.7, "isotope": "17O", "quadrupole_coupling_size_MHz": 5.4, "highest_NQR_line_MHz": 1.5}, "O4": {"Vzz_1e21_V_per_m2": 8.64, "asymmetry": 0.73, "isotope": "17O", "quadrupole_coupling_size_MHz": 5.35, "highest_NQR_line_MHz": 1.48}}}, "ground_state": {"method": "r²SCAN+U", "program": "dft", "energy_above_hull_meV_per_atom": 10, "magnetic_order": "ferromagnetic"}, "notes_on_the_results": {"notes": ["In 10²¹ V/m², Vzz comes out as −0.47 (asymmetry 0.83) at Mn. That isn't given as a value, since it changes much with the k-points.", "By Löwdin's projections, Bi's p orbital along the axis of Vzz holds 0.59 electrons, and the two across it 0.52 each on average. These counts move charge from anions to cations, so they compare only between sites with like neighbours, and to about 0.03 electron. In our tests an imbalance of under 0.2 electron followed the gradient poorly.", "At Sr, O1, O2, O3 and O4, a coarser mesh of k-points may change the gradient by up to a quarter, or by 0.04 × 10²¹ V/m² where it is small.", "Where the asymmetry is near 1, Vzz's sign and axis say little.", "The remaining notes are on the crystal's structure and ground state.", "The electrons with a U may settle in several states, and this is the lowest that a search found in this cell.", "The crystal comes out as a metal with its U, which suits insulators: a U favours moments, and an order of charges or orbitals that would open a gap can be missed."]}, "run_times": {"this_property": ["r²SCAN+U single point with electric field gradients, 2 runs (10 atoms, spin-polarised, 800 eV cutoff): 4.5 min (1,536 k-points) and 13 min (15×15×15 k-mesh) on 16 vCPUs (Intel Xeon).", "r²SCAN+U single point (10 atoms, 810 k-points, spin-polarised): 2.2 min on 16 vCPUs (Intel Xeon).", "Together these used 5.4 vCPU-hours."]}}